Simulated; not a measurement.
{"film": "amorphous InGaZnO₄ (cooled at 3 K/ps)", "defect": "one H in an oxygen vacancy", "method": "Plane-wave PAW DFT in VASP 6.6.1, with the potentials In_d, Ga_d_GW, Zn, O and H, at 450 eV, in a periodic amorphous cell of about 72 metal atoms, made self-consistent at the one k-point (¼, ¼, ¼). Each run begins with a rough one in PBEsol, which in a charged cell gives a BRMIX warning, as it starts from neutral atoms. Every run is a single point at a structure that r²SCAN relaxed in our DFT code, in a cell that a learned potential had quenched. A defect's structure is a minimum from a search about one site. It needn't be the lowest there, nor its charge the stable one. The cell has one defect for about 100 O, and a uniform background cancels any charge. Its O are matched to the perfect film's by the least movement, which also names any vacant site, and a distance from the defect is from the nearest of that site and its H. r²SCAN and LAK are meta-GGAs, and HSE06 is a screened hybrid. A quadrupole coupling, as NMR sees it, is C_Q = eQV_zz/h, where V_zz is the largest principal value in size of the electric field gradient at the nucleus, with the atoms at rest and no spin. η is that tensor's asymmetry, from 0 to 1, and near 1 the sign of C_Q means little. Q is 2.85783 for ²H, −25.58 for ¹⁷O, 772 for ¹¹⁵In, 107 for ⁷¹Ga and 122 for ⁶⁷Zn, in mb (Pyykkö, Mol. Phys. 116, 1328, 2018), the last good to 8%. The cores are frozen, so their polarisation is left out. The atoms described are any H, any hydroxyl's O, the nearest metal to any H on metal and, where electrons are trapped, the nearby metal or pair of metals whose spheres gain most s electrons in r²SCAN. Beside an H, those must also match the metals that hold the electrons in our DFT code. If that leaves no O or no metal, the most changed one is added, which is that within 4 Å whose 1s level the defect moves most, up or down. In, Ga and Zn count as bonded to O within 2.65, 2.35 and 2.5 Å, and to H within 2.45, 2.2 and 2.25, and H to O within 1.3.", "film's_making": "The film is modelled by 8 cubic, periodic and stoichiometric cells of 168 atoms, with no surface and no hydrogen of their own. A learned potential cooled each from a melt, at 3 K/ps from 1,900 to 700 K, at no pressure. r²SCAN relaxed the cells to zero pressure, though a cube keeps a shear stress of about 1 GPa, and aged them: it put a vacancy (neutral, and +2) or a proton at each O, or a hydride beside each metal atom, relaxed, undid that and relaxed again, and kept any form that was over 0.04 eV lower with no O–O or metal–metal bond. A wider search can still find lower ones. A sputtered or ALD film isn't made so, and its structure may differ.", "known_errors": "Against PySCF's r²SCAN with all electrons in 11 small molecules, the gradients at In, Ga and Zn were on average 10 to 12% too small with the usual potentials, and 2 to 4% with semicore ones, which free the next s and p shells. With either they were about 4% too small at O, and 3% too large at H. In four cells of amorphous InGaZnO₄, semicore potentials raised In's by 10%, Ga's by 9% and Zn's by 4%. No value here is corrected for that. In five defects' cells with the usual potentials, a cutoff of 600 eV or four k-points moved an element's in r²SCAN by under 1% on average. No larger cell was tried, and no second code has repeated a film.", "lab_check": "Against seven measured couplings of Zn, Ga and O in crystalline oxides and hydroxides, r²SCAN's median miss was 20%, which misses our bar of 15%, LAK's 20% and HSE06's 18%. r²SCAN's were 20 to 26% too small at three Ga, 43% at the one Zn, and up to 17% too large at three O. With semicore potentials, which we tried afterwards, its median miss was 18%. We found none at In or H, or in a film.", "series": "Quadrupole couplings: single H atoms in oxygen vacancies in amorphous InGaZnO₄ (cooled at 3 K/ps)", "cell": {"name": "cell 2, site 154", "atoms_with_no_defect": "In24 Ga24 Zn24 O96", "side_Å": 12.95, "film's_density_g/cm³": 5.88}, "charge": "+1", "hydrogen_is": "H on metal", "metals_about_the_vacant_site_in_the_perfect_film": "InGa2", "atoms_within_4_Å_of_the_defect_or_described_below,_by_their_numbers_in_this_cell,_xyz_in_Å": "the vacant site: -0.37 -0.56 -0.05; H 167: 0.00 0.00 0.00; Ga 31: -1.05 0.12 -1.21; O 74: -1.17 -1.98 -0.93; Ga 42: 0.09 -2.50 0.31; In 16: 1.41 0.26 1.43; O 85: 0.84 -1.69 1.86; O 91: -1.00 2.21 -1.13; O 131: 1.31 2.24 0.85; O 153: -2.88 0.31 -1.01; O 99: -0.47 -0.03 -2.97; O 112: -2.13 -1.27 2.27; O 150: 3.04 -0.44 0.36; O 94: 1.77 1.53 -2.07; In 4: -3.31 -0.14 1.04; Ga 34: -0.06 3.25 0.11; O 141: -0.35 0.86 3.18; O 146: 1.39 -3.28 -0.76; Ga 30: 1.44 0.08 -3.11; O 93: -0.67 -3.85 1.30; O 164: -2.76 2.06 1.20; Zn 50: 0.38 2.85 -2.50; O 98: 2.32 -1.45 -2.76; Zn 69: -3.02 2.45 -0.73", "about_this_form": ["The film doesn't go back once this defect is undone, so its changes include a lasting rearrangement."], "nuclei": [{"nucleus": "²H of atom 167", "is": "an H on metal", "neighbours_(and_how_many_O_each_metal_has)": "Ga at 1.61 Å (4 O), In at 2.03 Å (5 O); nearest O at 2.48 and 2.65 Å", "C_Q_MHz": {"r²SCAN": 0.092, "LAK": 0.095, "HSE06": 0.094}, "η": {"r²SCAN": 0.09, "LAK": 0.09, "HSE06": 0.08}}, {"nucleus": "¹⁷O of atom 85", "is": "the most changed O within 4 Å", "neighbours_(and_how_many_O_each_metal_has)": "Ga at 1.85 Å (4 O), Ga at 1.90 Å (4 O), In at 2.08 Å (5 O)", "from_the_defect_Å": 2.53, "in_the_perfect_film": "Ga at 1.80 Å (4 O), Zn at 1.99 Å (4 O), In at 2.16 Å (6 O)", "moved_from_there_Å": 0.47, "in_the_perfect_film_in_r²SCAN": {"C_Q_MHz": 4.94, "η": 0.32}, "C_Q_MHz": {"r²SCAN": 6.28, "LAK": 5.87, "HSE06": 6.49}, "η": {"r²SCAN": 0.76, "LAK": 0.81, "HSE06": 0.73}}, {"nucleus": "⁷¹Ga of atom 31", "is": "the nearest metal to an H on metal", "neighbours": "O at 1.86, 1.86, 2.10 and 2.12 Å; H at 1.61 Å; nearest metal Zn at 3.09 Å", "from_the_defect_Å": 1.5, "in_the_perfect_film": "O at 1.84, 1.85, 1.86 and 1.87 Å; nearest metal Zn at 2.95 Å", "moved_from_there_Å": 0.43, "in_the_perfect_film_in_r²SCAN": {"C_Q_MHz": 10.3, "η": 0.22}, "C_Q_MHz": {"r²SCAN": 18.8, "LAK": 19.1, "HSE06": 19.3}, "η": {"r²SCAN": 0.47, "LAK": 0.46, "HSE06": 0.45}}], "other_atoms_within_4_Å": {"columns": "the atom (and its neighbours), its distance from the defect in Å, C_Q in MHz in the perfect film in r²SCAN, the same here in r²SCAN, LAK and HSE06, and η here in r²SCAN", "rows": ["O 74 (InGa2, was In2Ga) 1.85 4.74 5.80 5.36 6.08 0.38", "Ga 42 (4 O) 2.03 12.5 17.9 18.0 18.2 0.62", "In 16 (5 O and 1 H, was 6 O) 2.03 225 -222 -221 -235 0.52", "O 91 (Ga2Zn2) 2.68 -2.96 -2.53 -2.43 -2.67 0.65", "O 131 (In2Ga) 2.73 5.30 5.27 4.90 5.50 0.70", "O 153 (In2GaZn) 2.83 2.74 2.34 2.31 2.41 0.91", "O 99 (Ga3) 2.97 6.36 6.20 5.77 6.40 0.19", "O 112 (In2Ga) 3.00 5.97 5.24 4.89 5.46 0.14", "O 150 (In3) 3.09 4.45 4.14 3.70 4.48 0.24", "O 94 (GaZn2) 3.12 4.91 4.71 4.51 4.82 0.31", "In 4 (5 O) 3.16 -183 -149 -147 -155 0.84", "Ga 34 (4 O) 3.25 27.4 21.8 21.8 22.3 0.95", "O 141 (In3Ga, was In2Ga) 3.31 -3.81 -3.92 -3.81 -4.01 0.59", "O 146 (InGaZn2) 3.32 3.20 -3.41 -3.31 -3.46 0.52", "Ga 30 (4 O) 3.43 15.6 17.1 17.1 17.8 0.84", "O 93 (InGa2) 3.57 6.06 4.83 4.41 5.10 0.41", "O 164 (InZn2) 3.64 1.54 1.91 1.79 2.01 0.95", "Zn 50 (4 O) 3.81 27.7 22.2 22.5 22.9 0.92", "O 98 (In2Ga) 3.89 5.66 4.75 4.34 5.01 0.49", "Zn 69 (4 O, was 5 O) 3.96 -26.0 -25.8 -26.0 -27.2 0.75"]}, "run_times": ["r²SCAN ground state, with core levels and field gradients, in VASP, 2 runs (168 atoms): 750 to 777 s each on 16 vCPUs (AMD EPYC).", "LAK ground state, with core levels and field gradients, in VASP (168 atoms): 659 s on 16 vCPUs (Intel Xeon).", "HSE06 ground state, with core levels and field gradients, in VASP (168 atoms): 4,816 s on 16 vCPUs (Intel Xeon)."]}